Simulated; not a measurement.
{"material": "amorphous SiO₂/largely crystalline HfO₂ with an oxide layer of 75% Tc and 25% Te", "family": "dipole layers between amorphous silica and largely crystalline hafnia", "design": {"dopant": "Te", "codopant": "Tc", "share": 75}, "added_cations_1e14_per_cm2": {"Tc": 5.44, "Te": 1.81}, "method": "Learned potentials made this structure. NEP89 quenched the two films, and PET-MAD relaxed them, and then, with every mass set to 25 u, melted the middle of the stack at 5000 K, held it at 3200 K for 4.5 ps, cooled it to 1400 K in 9 ps and then to 100 K, and relaxed it. r²SCAN at 500 eV (PAW, Γ point, dipole correction) then relaxed it for up to 12 steps, towards 0.12 eV/Å. Atoms tagged 0 stayed where the potentials put them, and those tagged 2 moved as one body. The undoped stacks' and crystalline oxides' values were calculated beforehand in the DFT code, with the same PAW files. A threshold shift is the vacuum step of a blank, which is the same stack with a layer of HfO₂, less this stack's. In trials with Tc alone, no chain of bonds joined the silica to the hafnia in 8 of 11 cells. The shift of such a cell is that of two separate faces with the oxide between them, and not of a bonded gate stack.", "check_against_measurements": "This method missed its check: for six elements, differences between mean shifts were 0.32 V off, where 0.25 was allowed and predicting no change gives 0.44. That supports a large change's direction, and not its size. The other quantities are unchecked. No measured shift was compared for Tc. No measured shift was compared for Te.", "limits": "There is no silicon channel, gate metal or fixed charge, and the layer was put at the interface by hand. The potentials have no explicit long-range electrostatics. PET-MAD's energies favour large dipoles more than r²SCAN's do, so it probably exaggerates differences between layers. The slab's free faces can set its gap. The melt's height is fixed by an assumed volume for each oxide, which the added thickness mostly repeats.", "note": "This is one small glass. Its step scatters from glass to glass by 0.6 to 1.2 V, depending on the layer, so only the mean of many is a prediction. A state's shares are as the DFT code divides it among the atoms, and another division would give other shares.", "zero_of_the_shifts": "The blank only adds HfO₂ to HfO₂, which should shift nothing, yet its vacuum step lies 0.26 ± 0.05 V from that of the stack with no layer, for an unknown cause. So the zero of these shifts is unsure by about that much, and those from the blank were mostly more negative than the measured ones.", "r2SCAN": {"vacuum_step_hafnia_less_silica_eV": -0.346, "slab_gap_eV": 0.568, "highest_filled_state_shares": {"O": 0.33, "Si": 0.0, "Hf": 0.03, "Tc": 0.64, "Te": 0.0}, "lowest_empty_state_shares": {"O": 0.47, "Si": 0.0, "Hf": 0.03, "Tc": 0.5, "Te": 0.0}, "threshold_shift_V": -0.388, "largest_force_left_eV_per_angstrom": 1.412, "dopants": {"Tc": {"effective_coordination_number": 3.84, "oxygen_bond_angstrom": 1.735, "share_of_its_oxygens_on_Si": 0.04, "share_of_its_oxygens_on_Hf": 0.4}, "Te": {"effective_coordination_number": 2.92, "oxygen_bond_angstrom": 1.902, "share_of_its_oxygens_on_Si": 0.17, "share_of_its_oxygens_on_Hf": 0.5}}, "Si_O_Si_bridges": 46, "oxygens_on_one_Si": 4, "O_O_bonds": 1}, "structure_from_the_learned_potentials": {"cell_angstrom": [10.5, 10.5, 32.0], "elements": "O O Si O O O O O O O Si O O O Si Si O O Si Si O O Si Si O O Si O Si Si O Si Si Si Si Si O Si Si O Si O Si O O O O O Si O O O O O O Si O O O O O O O Si O O Si O O O O O O Hf Hf Hf O O O Hf O O O O O Hf O O O Hf Hf Hf O O O Hf O O O O O Hf O O O O O O O Hf O O O O Hf O Hf O O Hf Hf O O O Hf O O O O O Hf O Hf Hf Hf Hf O Hf O O O Hf O Hf O O Tc O O O O Tc O O O Tc O O O Tc O O O O O O Te O Te Tc O Tc O O O O O", "tags": "101000101101001011110110100000111000111111111010111100001000001000010111221122212111221111121222212112122121221211111212211122222221111211122221111111111111111111111111111111111", "positions_angstrom": [[8.462, 8.868, 10.135], [10.096, 2.97, 6.203], [1.112, 9.72, 11.337], [10.276, 7.886, 8.326], [8.275, 9.634, 7.683], [0.673, 5.413, 7.444], [8.447, 4.884, 10.503], [6.567, 9.819, 5.538], [1.102, 6.243, 9.86], [0.922, 0.705, 11.968], [7.968, 6.648, 6.552], [6.157, 5.78, 12.989], [10.433, 0.871, 7.747], [6.603, 4.826, 8.544], [6.362, 7.142, 12.076], [10.237, 1.318, 6.193], [4.42, 3.68, 13.109], [2.004, 7.305, 22.455], [8.103, 2.141, 12.407], [2.076, 5.535, 10.93], [8.426, 7.992, 5.696], [3.628, 1.953, 11.255], [5.872, 4.218, 12.571], [3.906, 7.888, 8.102], [3.314, 6.519, 11.254], [9.047, 0.356, 5.568], [1.273, 0.52, 8.578], [5.052, 3.951, 6.722], [8.095, 9.594, 6.07], [8.754, 8.41, 8.634], [5.903, 4.16, 10.951], [3.747, 8.078, 11.168], [3.157, 2.66, 9.858], [2.573, 0.771, 6.038], [4.541, 2.48, 7.173], [5.128, 10.182, 6.203], [2.553, 9.064, 11.71], [0.49, 2.235, 12.266], [8.788, 8.915, 11.71], [7.76, 7.905, 12.442], [6.882, 5.143, 10.083], [3.366, 1.349, 16.639], [3.417, 2.445, 12.776], [2.73, 4.178, 10.283], [1.157, 5.432, 12.275], [2.347, 10.496, 7.474], [9.59, 2.336, 13.107], [4.578, 6.407, 7.953], [9.292, 3.521, 10.18], [0.185, 3.203, 10.976], [6.507, 6.648, 10.532], [8.312, 2.348, 10.789], [7.896, 7.128, 8.121], [5.435, 1.147, 6.885], [3.135, 2.264, 6.377], [9.962, 4.317, 7.165], [3.764, 1.197, 13.777], [4.354, 2.448, 8.779], [2.32, 7.533, 7.863], [6.473, 6.124, 6.195], [8.878, 5.3, 6.442], [1.109, 0.936, 5.358], [4.067, 8.458, 9.62], [0.96, 6.769, 8.338], [9.624, 3.639, 8.612], [4.681, 8.892, 7.088], [5.628, 5.337, 7.345], [1.871, 1.864, 9.272], [3.78, 10.468, 5.279], [10.409, 8.734, 11.847], [1.833, 2.829, 13.029], [1.007, 9.923, 9.728], [5.787, 5.63, 24.711], [7.042, 2.128, 26.292], [0.691, 5.643, 22.627], [3.342, 3.794, 21.226], [8.51, 5.632, 24.897], [5.788, 2.128, 24.71], [5.75, 0.379, 26.667], [6.166, 2.235, 22.562], [5.748, 7.384, 26.666], [3.737, 5.69, 21.564], [2.31, 4.105, 19.433], [0.267, 9.724, 18.261], [0.495, 3.88, 26.658], [9.626, 7.38, 25.185], [4.349, 6.564, 16.459], [10.007, 7.369, 23.123], [7.248, 7.882, 15.143], [4.028, 0.635, 20.493], [8.668, 0.336, 21.356], [7.044, 9.126, 26.292], [5.286, 4.789, 18.327], [3.262, 2.131, 24.906], [5.79, 9.125, 24.708], [9.624, 3.88, 25.184], [0.496, 0.379, 26.659], [10.084, 9.323, 20.949], [8.512, 9.129, 24.898], [4.519, 3.732, 23.13], [1.149, 2.296, 17.781], [4.374, 7.383, 25.196], [9.871, 0.476, 23.002], [8.191, 7.378, 26.715], [2.936, 3.88, 26.718], [10.144, 5.458, 21.01], [5.748, 3.882, 26.667], [1.799, 3.879, 22.478], [8.189, 3.88, 26.71], [1.787, 9.129, 26.292], [4.69, 9.282, 20.947], [0.494, 7.38, 26.659], [2.999, 3.992, 16.781], [4.175, 2.373, 18.998], [0.76, 8.929, 22.599], [5.746, 6.741, 20.564], [1.052, 1.792, 22.639], [0.538, 5.624, 24.702], [4.719, 0.522, 22.916], [1.788, 5.628, 26.291], [7.043, 5.63, 26.292], [4.875, 7.51, 22.959], [5.454, 3.871, 21.026], [7.692, 4.632, 19.718], [9.625, 0.381, 25.186], [3.26, 9.132, 24.906], [2.936, 0.38, 26.721], [3.26, 5.632, 24.905], [0.535, 2.128, 24.704], [8.191, 0.378, 26.713], [4.376, 0.381, 25.197], [7.83, 5.408, 16.163], [6.339, 3.276, 19.342], [3.559, 7.605, 21.114], [5.876, 9.397, 22.653], [4.376, 3.882, 25.195], [7.102, 3.975, 22.974], [8.607, 4.278, 21.566], [7.152, 2.176, 17.78], [0.537, 9.125, 24.704], [8.508, 2.129, 24.898], [1.789, 2.129, 26.29], [2.934, 7.38, 26.719], [5.656, 5.477, 22.532], [5.958, 10.155, 17.635], [7.048, 3.193, 13.064], [3.028, 0.38, 15.259], [7.239, 0.45, 22.797], [7.653, 6.172, 22.043], [8.265, 0.034, 19.229], [9.218, 7.612, 17.022], [4.886, 6.486, 18.025], [2.844, 1.858, 21.45], [1.987, 8.966, 20.617], [7.482, 0.624, 12.661], [2.649, 2.987, 18.074], [0.233, 1.21, 20.628], [5.84, 1.434, 20.547], [2.121, 6.486, 14.808], [0.9, 10.186, 19.703], [7.451, 8.878, 21.376], [9.765, 6.602, 14.367], [8.398, 0.044, 16.406], [5.091, 8.167, 12.097], [1.37, 0.245, 15.067], [3.687, 9.365, 15.488], [0.873, 5.379, 14.195], [2.497, 0.439, 19.172], [7.591, 7.172, 20.407], [7.453, 0.43, 17.728], [8.747, 10.401, 12.421], [8.492, 6.886, 15.68], [9.884, 3.881, 23.088], [6.295, 7.437, 18.044], [8.096, 2.329, 21.138], [1.89, 0.073, 22.907], [3.583, 7.133, 19.049]]}, "structure_after_r2SCAN": {"cell_angstrom": [10.5, 10.5, 32.0], "elements": "O O Si O O O O O O O Si O O O Si Si O O Si Si O O Si Si O O Si O Si Si O Si Si Si Si Si O Si Si O Si O Si O O O O O Si O O O O O O Si O O O O O O O Si O O Si O O O O O O Hf Hf Hf O O O Hf O O O O O Hf O O O Hf Hf Hf O O O Hf O O O O O Hf O O O O O O O Hf O O O O Hf O Hf O O Hf Hf O O O Hf O O O O O Hf O Hf Hf Hf Hf O Hf O O O Hf O Hf O O Tc O O O O Tc O O O Tc O O O Tc O O O O O O Te O Te Tc O Tc O O O O O", "tags": "101000101101001011110110100000111000111111111010111100001000001000010111221122212111221111121222212112122121221211111212211122222221111211122221111111111111111111111111111111111", "positions_angstrom": [[8.471, 8.861, 10.135], [10.096, 2.97, 6.203], [1.11, 9.737, 11.337], [10.276, 7.886, 8.326], [8.275, 9.634, 7.683], [0.673, 5.413, 7.444], [8.465, 4.916, 10.486], [6.567, 9.819, 5.538], [1.097, 6.245, 9.865], [0.917, 0.722, 11.957], [7.968, 6.648, 6.552], [6.139, 5.816, 12.978], [10.433, 0.871, 7.747], [6.603, 4.826, 8.544], [6.363, 7.171, 12.064], [10.237, 1.318, 6.193], [4.392, 3.742, 13.072], [2.547, 7.469, 22.124], [8.114, 2.185, 12.422], [2.158, 5.545, 10.859], [8.426, 7.992, 5.696], [3.608, 1.987, 11.233], [5.868, 4.253, 12.569], [3.906, 7.888, 8.102], [3.393, 6.545, 11.12], [9.047, 0.356, 5.568], [1.273, 0.52, 8.578], [5.052, 3.951, 6.722], [8.095, 9.594, 6.07], [8.754, 8.41, 8.634], [5.919, 4.184, 10.949], [3.768, 8.119, 11.136], [3.147, 2.665, 9.832], [2.573, 0.771, 6.038], [4.541, 2.48, 7.173], [5.128, 10.182, 6.203], [2.559, 9.08, 11.667], [0.505, 2.254, 12.293], [8.79, 8.926, 11.718], [7.76, 7.921, 12.45], [6.894, 5.162, 10.082], [3.983, 1.217, 16.521], [3.435, 2.451, 12.766], [2.765, 4.205, 10.165], [1.394, 5.353, 12.28], [2.347, 10.496, 7.474], [9.598, 2.344, 13.117], [4.578, 6.407, 7.953], [9.318, 3.55, 10.193], [0.208, 3.233, 10.997], [6.52, 6.667, 10.523], [8.329, 2.389, 10.803], [7.896, 7.128, 8.121], [5.435, 1.147, 6.885], [3.135, 2.264, 6.377], [9.962, 4.317, 7.165], [3.959, 1.207, 13.681], [4.354, 2.448, 8.779], [2.32, 7.533, 7.863], [6.473, 6.124, 6.195], [8.878, 5.3, 6.442], [1.109, 0.936, 5.358], [4.083, 8.52, 9.587], [0.96, 6.769, 8.338], [9.624, 3.639, 8.612], [4.681, 8.892, 7.088], [5.628, 5.337, 7.345], [1.859, 1.874, 9.252], [3.78, 10.468, 5.279], [10.409, 8.758, 11.86], [1.857, 2.784, 13.074], [0.995, 9.929, 9.723], [6.376, 5.723, 24.643], [7.631, 2.221, 26.224], [1.279, 5.79, 22.516], [3.942, 3.865, 21.053], [9.099, 5.725, 24.83], [6.377, 2.221, 24.642], [6.339, 0.472, 26.599], [6.633, 2.3, 22.506], [6.337, 7.478, 26.599], [4.358, 5.789, 21.348], [2.5, 4.087, 19.455], [0.864, 9.893, 18.116], [1.084, 3.973, 26.591], [10.216, 7.473, 25.117], [4.939, 6.484, 16.37], [10.639, 7.499, 23.059], [8.029, 7.666, 15.209], [4.461, 0.698, 20.281], [9.302, 0.467, 21.296], [7.633, 9.22, 26.224], [5.882, 4.87, 18.342], [3.852, 2.224, 24.839], [6.38, 9.218, 24.641], [10.214, 3.973, 25.116], [1.085, 0.472, 26.592], [10.766, 9.478, 20.847], [9.101, 9.222, 24.831], [5.068, 3.86, 23.054], [1.448, 2.415, 17.548], [4.963, 7.476, 25.129], [10.431, 0.559, 22.963], [8.781, 7.471, 26.647], [3.526, 3.973, 26.651], [10.638, 5.621, 20.974], [6.338, 3.975, 26.6], [2.385, 4.03, 22.312], [8.778, 3.973, 26.643], [2.376, 9.222, 26.224], [5.379, 9.423, 20.901], [1.084, 7.473, 26.592], [3.569, 3.827, 16.903], [4.638, 2.638, 19.14], [1.368, 9.114, 22.535], [6.402, 6.895, 20.461], [1.641, 1.963, 22.566], [1.127, 5.717, 24.635], [5.325, 0.581, 22.992], [2.377, 5.721, 26.223], [7.633, 5.723, 26.224], [5.438, 7.596, 22.864], [6.055, 3.958, 20.984], [8.275, 4.727, 19.66], [10.214, 0.474, 25.118], [3.849, 9.226, 24.838], [3.525, 0.474, 26.654], [3.85, 5.725, 24.837], [1.124, 2.221, 24.637], [8.78, 0.472, 26.646], [4.965, 0.474, 25.13], [8.417, 5.086, 16.074], [6.987, 3.28, 19.396], [4.232, 7.751, 20.974], [6.499, 9.516, 22.595], [4.966, 3.976, 25.127], [7.684, 4.006, 22.888], [9.177, 4.317, 21.503], [7.5, 2.069, 17.732], [1.126, 9.218, 24.636], [9.097, 2.222, 24.83], [2.378, 2.223, 26.223], [3.524, 7.473, 26.652], [6.218, 5.565, 22.452], [6.118, 10.156, 18.044], [7.041, 3.227, 13.068], [3.554, 0.244, 15.204], [7.834, 0.6, 22.677], [8.23, 6.217, 22.004], [8.699, -0.018, 19.182], [9.962, 7.12, 17.1], [5.554, 6.531, 17.922], [3.499, 1.931, 21.478], [2.889, 9.518, 20.429], [7.473, 0.671, 12.656], [2.925, 2.949, 18.176], [0.745, 1.454, 20.659], [6.314, 1.48, 20.539], [2.682, 7.254, 14.108], [1.425, 10.451, 19.547], [8.157, 8.93, 21.421], [10.409, 6.338, 14.358], [8.376, -0.248, 16.41], [5.108, 8.211, 12.063], [1.914, -0.089, 15.252], [4.441, 9.329, 15.263], [1.755, 5.708, 14.167], [2.964, 0.965, 18.876], [8.262, 7.261, 20.414], [7.673, 0.322, 17.82], [8.72, 10.432, 12.375], [9.17, 6.553, 15.73], [10.495, 3.903, 22.984], [7.001, 7.418, 17.857], [8.595, 2.424, 20.854], [2.439, 0.22, 22.919], [4.263, 7.269, 18.907]]}, "run_times": ["melt and quench of 2 cells with the learned potential PET-MAD, 64 runs (177 atoms): 2,347 to 5,969 s each on 4 vCPUs (AMD EPYC, Intel Xeon).", "r²SCAN relaxation, 125 runs (177 atoms): 145 to 1,381 s each on 16 vCPUs (AMD EPYC, Intel Xeon).", "HSE06 single point, 3 runs (177 atoms): 746 to 1,164 s each on 16 vCPUs (AMD EPYC)."]}